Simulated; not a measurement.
{"material": "amorphous Si₇₉N₁₆H₅ at 2.418 g/cm³", "family": "covalent amorphous films", "design": {"base": "Si", "second": "H", "second_percent": 5, "third": "N", "third_percent": 16, "fourth": null, "fourth_percent": 0, "packing": 99}, "nominal_atomic_percent": {"H": 5.0, "N": 16.0, "Si": 79.0}, "method": "One cell of this glass, which learned potentials quenched from the melt and DFT then relaxed. One cell's values scatter about the glass's. Springs hindered gas molecules from forming while it was hot, and where there is Si they also hinder any O from bonding to C or H. The density is an input. So fast a quench leaves far more dangling bonds than a real film has, and the composition may really crystallise or unmix. VASP then calculated the cells in r²SCAN+rVV10 at one k-point, without spin. A cell counts as relaxed if no force is over 0.15 eV/Å. A learned potential proposes how the ions follow a strain or a field, and directions in which it slides are pinned. That can leave one cell's modulus a fifth too high. The moduli are Voigt's averages, an upper bound. Neighbours are counted within 0.4 Å of the sum of their covalent radii but not across four-membered rings, and their means are over the atoms other than hydrogen. The mean bond length averages each kind of bond's median, and leaves out bonds to hydrogen. The formation energy is from the elements' crystals and molecules, whose runs had their own cutoff and k-meshes, with no correction. The electrons' responses are plain r²SCAN's. ε∞ and the Born charges are from our DFT code, by perturbation theory on a 6×6×6 mesh, and the ions' part of κ from its r²SCAN+rVV10 forces at one k-point, all with the cells as VASP had relaxed them. VASP's spectrum, of independent electrons on a 2×2×2 mesh, serves only to test each cell's gap and ε∞. No index is given.", "check_against_measurements": {"summary": "Against measurements on deposited films, at their measured densities, this method's mean error, and its root-mean-square error in a change, were: Young's modulus 15% high and 31% (9 cases, and 4 with no value); index 31% high and 76% (10 cases, and 7 with no value); dielectric constant κ 4% low and 23% (13 cases, and 1 with no value). Over amorphous materials of all sorts, they were 1% high and 2% for 50 bond lengths, and 1% high and 13% for 53 coordination numbers. The index did no better than predicting no change. No formation energy or thermal conductivity was compared. Those cases had ε∞, the Born charges and the forces from VASP, so κ with our DFT code's hasn't been compared with measurements.", "properties": {"Young's modulus": {"bar": "missed, with an error in a change of 31%, against a bar of 22% and 143% for predicting no change", "least_change_taken_as_resolved": "37%"}, "dielectric constant κ": {"bar": "missed, with an error in a change of 23%, against a bar of 15% and 40% for predicting no change", "least_change_taken_as_resolved": "27%"}, "mean bond length": {"bar": "missed, with an error in a change of 2.7% among films, against a bar of 2% and 22% for predicting no change", "least_change_taken_as_resolved": "4%"}, "mean coordination number": {"bar": "missed, with an error in a change of 13% (15% among films), against a bar of 10% and 69% for predicting no change", "least_change_taken_as_resolved": "17%"}}, "failed": {"refractive index": "an error in a change of 76%, against a bar of 3.5% and 18% for predicting no change"}}, "atoms_in_the_cell": {"H": 5, "N": 17, "Si": 83}, "density_g_per_cm3": 2.418, "youngs_modulus_gpa": 120.957, "mean_coordination": 3.83, "mean_bond_length_angstrom": 2.206, "formation_energy_ev_per_atom": -0.07, "pressure_gpa": -0.871, "static_dielectric_constant": 18.704, "bulk_modulus_gpa": 83.882, "shear_modulus_gpa": 48.012, "electronic_dielectric_constant": 16.359, "hse06_gap_between_levels_at_gamma_ev": 0.629, "failures": [], "structure_from_the_learned_potential": {"cubic_cell_side_angstrom": 12.091, "positions_angstrom": {"H": [[11.414, 7.359, 10.136], [12.056, 3.763, 10.326], [2.776, 2.753, 10.065], [8.334, 6.651, 7.039], [8.704, 11.119, 5.665]], "N": [[9.205, 8.043, 9.039], [7.681, 11.359, 3.005], [7.866, 8.731, 11.268], [11.443, 9.751, 8.237], [6.918, 8.823, 1.929], [9.922, 9.878, 3.741], [1.66, 0.513, 10.82], [0.14, 2.768, 10.23], [11.18, 6.882, 7.591], [11.011, 11.936, 11.759], [9.962, 5.33, 9.914], [10.102, 0.332, 2.336], [11.636, 0.36, 9.004], [9.275, 10.064, 1.056], [7.349, 9.16, 4.666], [9.636, 8.783, 6.344], [7.021, 8.874, 7.341]], "Si": [[4.889, 1.067, 9.623], [5.615, 7.656, 1.703], [2.532, 10.295, 8.636], [3.843, 11.849, 1.81], [2.31, 5.298, 3.889], [2.74, 11.373, 6.604], [5.742, 3.67, 2.311], [3.135, 11.746, 10.341], [10.07, 0.968, 0.652], [11.453, 3.206, 3.152], [11.252, 8.544, 6.96], [1.131, 7.752, 11.016], [1.185, 11.013, 4.943], [3.077, 4.803, 7.884], [1.483, 2.046, 2.853], [0.514, 9.696, 9.596], [6.608, 5.766, 9.339], [6.714, 9.928, 3.226], [6.172, 4.606, 5.611], [3.582, 8.354, 2.713], [11.379, 2.073, 8.864], [11.514, 0.286, 5.746], [4.08, 2.619, 8.044], [0.116, 6.183, 0.489], [2.748, 6.527, 9.626], [10.06, 3.265, 1.152], [6.585, 7.985, 10.385], [2.181, 8.854, 0.788], [1.655, 2.241, 10.902], [4.576, 1.991, 1.1], [2.182, 5.246, 1.293], [2.6, 7.474, 4.632], [6.024, 2.165, 11.344], [2.549, 1.57, 6.675], [8.666, 4.544, 8.962], [4.496, 10.389, 3.472], [7.338, 0.864, 3.624], [8.985, 2.269, 9.29], [8.228, 8.69, 0.837], [6.397, 11.691, 8.523], [7.965, 2.944, 2.619], [6.622, 5.575, 1.201], [0.346, 9.981, 1.599], [10.621, 5.172, 4.257], [4.744, 8.122, 11.741], [3.795, 8.39, 8.418], [8.873, 6.438, 1.127], [10.441, 6.828, 9.174], [4.316, 7.695, 6.256], [2.391, 2.944, 0.916], [1.558, 11.777, 2.678], [3.292, 2.173, 4.497], [0.135, 11.831, 10.51], [11.274, 8.831, 3.278], [5.971, 9.35, 8.648], [3.791, 10.332, 12.067], [8.375, 4.245, 4.695], [5.934, 2.525, 6.586], [11.376, 5.484, 6.525], [5.35, 1.046, 4.831], [0.634, 8.74, 5.102], [8.233, 1.023, 11.198], [10.705, 11.372, 7.994], [5.186, 5.805, 7.336], [3.787, 5.933, 11.643], [9.281, 10.937, 2.531], [10.665, 10.208, 12.081], [1.357, 4.487, 6.114], [8.727, 1.857, 5.341], [10.202, 5.213, 11.707], [9.152, 9.309, 10.265], [7.752, 1.351, 7.452], [8.56, 11.429, 9.461], [8.515, 8.058, 7.448], [10.807, 6.67, 2.445], [6.14, 9.132, 5.887], [5.798, 4.638, 11.251], [8.923, 9.755, 5.133], [9.597, 3.924, 6.82], [4.837, 11.056, 5.703], [4.393, 4.233, 4.141], [0.343, 2.336, 6.704], [10.462, 1.216, 3.858]]}}, "structure_relaxed_by_dft": {"cubic_cell_side_angstrom": 12.091, "positions_angstrom": {"H": [[11.362, 7.384, 10.164], [11.922, 3.69, 10.513], [2.741, 2.798, 10.054], [8.31, 6.653, 7.02], [8.729, 11.145, 5.672]], "N": [[9.197, 8.046, 9.025], [7.703, 11.364, 2.986], [7.878, 8.727, 11.274], [11.437, 9.749, 8.241], [6.941, 8.821, 1.934], [9.932, 9.885, 3.741], [1.669, 0.522, 10.795], [0.103, 2.736, 10.287], [11.183, 6.878, 7.586], [11.03, 11.949, 11.771], [9.936, 5.329, 9.88], [10.138, 0.341, 2.324], [11.612, 0.36, 9.005], [9.309, 10.047, 1.054], [7.357, 9.177, 4.674], [9.631, 8.799, 6.352], [7.011, 8.898, 7.349]], "Si": [[4.873, 1.067, 9.63], [5.631, 7.645, 1.727], [2.525, 10.269, 8.649], [3.855, 11.852, 1.828], [2.352, 5.312, 3.897], [2.752, 11.356, 6.623], [5.745, 3.686, 2.307], [3.137, 11.737, 10.333], [10.075, 0.98, 0.64], [11.472, 3.257, 3.147], [11.246, 8.545, 6.958], [1.133, 7.742, 11.028], [1.194, 11.004, 4.961], [3.094, 4.795, 7.87], [1.472, 2.05, 2.857], [0.498, 9.699, 9.622], [6.563, 5.79, 9.334], [6.735, 9.935, 3.219], [6.196, 4.592, 5.61], [3.594, 8.362, 2.716], [11.373, 2.083, 8.876], [11.539, 0.295, 5.746], [4.099, 2.609, 8.019], [0.095, 6.162, 0.488], [2.752, 6.513, 9.628], [10.042, 3.274, 1.171], [6.581, 7.991, 10.401], [2.212, 8.864, 0.778], [1.651, 2.252, 10.914], [4.59, 1.976, 1.108], [2.169, 5.219, 1.304], [2.589, 7.495, 4.643], [6.029, 2.153, 11.336], [2.547, 1.551, 6.686], [8.611, 4.565, 8.935], [4.517, 10.394, 3.483], [7.347, 0.864, 3.639], [8.976, 2.305, 9.268], [8.252, 8.68, 0.844], [6.37, 11.703, 8.519], [7.96, 2.924, 2.634], [6.623, 5.567, 1.194], [0.37, 9.974, 1.594], [10.594, 5.218, 4.244], [4.753, 8.128, 11.775], [3.806, 8.379, 8.425], [8.869, 6.427, 1.091], [10.433, 6.836, 9.168], [4.314, 7.694, 6.25], [2.402, 2.922, 0.921], [1.553, 11.772, 2.686], [3.283, 2.157, 4.488], [0.132, 11.858, 10.509], [11.282, 8.841, 3.276], [5.973, 9.364, 8.677], [3.806, 10.348, 12.074], [8.369, 4.266, 4.647], [5.939, 2.495, 6.56], [11.347, 5.481, 6.5], [5.336, 1.023, 4.797], [0.629, 8.741, 5.108], [8.242, 1.021, 11.16], [10.693, 11.38, 7.977], [5.194, 5.803, 7.312], [3.789, 5.923, 11.663], [9.306, 10.944, 2.519], [10.7, 10.203, 12.069], [1.341, 4.487, 6.096], [8.759, 1.793, 5.339], [10.178, 5.202, 11.679], [9.144, 9.315, 10.251], [7.766, 1.324, 7.43], [8.546, 11.418, 9.429], [8.491, 8.061, 7.441], [10.801, 6.702, 2.418], [6.134, 9.143, 5.887], [5.802, 4.629, 11.251], [8.929, 9.773, 5.136], [9.596, 3.857, 6.811], [4.845, 11.055, 5.714], [4.405, 4.213, 4.15], [0.36, 2.338, 6.736], [10.513, 1.243, 3.85]]}}, "run_times": ["melt and quenches on learned NEPs in LAMMPS, and an anneal on PET-MAD-S 1.6, 6 runs (104 to 105 atoms): 4,062 to 5,066 s each on 4 vCPUs (AMD EPYC).", "r²SCAN response to a field in our DFT code (105 atoms): 132 s on one H100.", "r²SCAN+rVV10 force constants in our DFT code, along moves proposed by the learned potential PET-MAD-S 1.6 (105 atoms): 192 s on 8 vCPUs (AMD EPYC)."]}